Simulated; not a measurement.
{"formula": "CaRhCu4", "space_group": "F-43m", "property": "relaxed structure and formation energy", "method": {"name": "r²SCAN", "program": "dft", "known_error": "On alloys and other crystals with few anions or none in our tests, it missed measured formation enthalpies by 0.05 eV per atom and volumes by 1.5% on average. Its competing phases and elements may have used any of our builds. Put on one zero, their energies agreed within 0.13 meV per atom in nine of ten, but about one magnetic run in fifty ended in another state."}, "notes": ["A learned potential took the relaxation's first steps, and DFT finished it. No distortion of lower symmetry was looked for, except any that an order of spins or orbitals brings, so the crystal may be unstable against one.", "The hull is built from a list of measured and predicted phases of these elements, in the same method. Most of those were relaxed by a learned potential and then loosely by DFT, which in a few left the potential's cell as it was.", "In our tests the cohesive energies of 22 transition metals missed by 0.4 eV per atom on average, and a compound carries its elements' errors in proportion.", "The states at the Fermi level are averaged over about 0.1 eV.", "The formation energy is relative to fcc Ca, fcc Rh and fcc Cu.", "Our list of phases has no other structure of this formula, so none was compared."], "structure": {"cell": {"a": 6.965}, "sites": [["Ca", "4a", 0, 0, 0], ["Rh", "4c", 0.25, 0.25, 0.25], ["Cu", "16e", 0.6242, 0.6242, 0.6242]], "relaxed_in": "r²SCAN", "before_relaxation": {"source": "a calculated one from the Alexandria database", "space_group": "F-43m", "cell": {"a": 7.055}, "sites": [["Ca", "4a", 0, 0, 0], ["Rh", "4c", 0.25, 0.25, 0.25], ["Cu", "16e", 0.6242, 0.6242, 0.6242]]}}, "values": {"formation_energy_eV_per_atom": -0.08, "energy_above_hull_meV_per_atom": 95, "cohesive_energy_eV_per_atom": 3.93, "band_gap_eV": 0.0, "states_at_fermi_level_per_eV_per_atom": 0.39, "unenhanced_sommerfeld_coefficient_mJ_per_K2_per_mol_of_atoms": 0.92, "density_g_per_cm3": 7.81, "volume_Å3_per_atom": 14.08, "magnetic_order": "none", "dimensions_of_bonding": 3, "is_polar": false, "nearest_neighbours_Å": {"Cu–Cu": 2.45, "Ca–Cu": 2.89, "Rh–Cu": 2.89}, "neighbours": {"Ca": "12 Cu at 2.89 Å and 4 Rh at 3.02 Å", "Rh": "12 Cu at 2.89 Å and 4 Ca at 3.02 Å", "Cu": "6 Cu (3 at 2.45 and 3 at 2.48 Å), 3 Rh at 2.89 Å and 3 Ca at 2.89 Å [icosahedron]"}, "lowest_mixture_of_other_formulas": [{"formula": "CaRhCu", "space_group": "Imma", "share_of_atoms": 0.5, "formation_energy_eV_per_atom": -0.35, "structure_is_from": "Alexandria"}, {"formula": "Cu", "share_of_atoms": 0.5}], "energy_above_that_mixture_meV_per_atom": 95}, "notes_on_the_results": {"notes": ["No lower state came from starting with parallel or opposed spins."]}, "run_times": {"relaxation_and_ground_state": ["The learned potential PET-MAD, first guess at the structure, which DFT may not use (6 atoms): 10 s on 4 vCPUs (Intel Xeon).", "r²SCAN single point, 10 runs: from 4 s (6 atoms, 432 k-points, light settings) to 21 s (12 atoms, 256 k-points, spin-polarised, light settings) on 4 vCPUs, summing to 89 s.", "r²SCAN relaxation (6 atoms, 432 k-points, 4 steps): 6 s on 4 vCPUs (AMD EPYC).", "r²SCAN single point with band energies (6 atoms, 8×8×8 k-mesh, bands at 96 k-points): 8 s on 4 vCPUs (AMD EPYC).", "Together these used 7.5 vCPU-minutes."]}}